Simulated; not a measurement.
{"formula": "TaMn2Ni9", "space_group": "P4/mmm", "property": "magnetic ground state among collinear orders", "method": {"name": "r²SCAN", "program": "dft", "known_error": "On metals of V to Ni other than oxides and halides in our tests, it told rightly whether a magnet has a net moment or is an antiferromagnet in 82 of 96, made strong magnets' net moments 14% too large on average, and gave moments to 13 of 22 that have no magnetic order. Its competing phases and elements may have used any of our builds. Put on one zero, their energies agreed within 0.13 meV per atom in nine of ten, but about one magnetic run in fifty ended in another state."}, "notes": ["The moments are spins alone, and a site's is that within a sphere whose radius is about 0.4 of its atom's shortest bond.", "A label such as Ni1 counts that element's sites, in the structure's order.", "The values with spin–orbit coupling rest on a further run, with no atom moved and the spins started along c. All the others leave it out.", "Moments that are too large can reverse the polarisation's sign, as they do in iron.", "In our tests r²SCAN made most magnetic metals' net moments too large, a few by over half. A weak moment can be several times too large, and even a large one may not be real."], "caution": "Some of these results are doubtful; see the notes after them.", "structure": {"cell": {"a": 3.587, "c": 10.727}, "sites": [["Ta", "1a", 0, 0, 0], ["Mn", "2g", 0, 0, 0.3386], ["Ni", "1c", 0.5, 0.5, 0], ["Ni", "2e", 0, 0.5, 0.5], ["Ni", "2h", 0.5, 0.5, 0.3337], ["Ni", "4i", 0, 0.5, 0.1696]], "relaxed_in": "r²SCAN", "starting_structure": "a calculated one from the Alexandria database"}, "values": {"magnetic_order": "ferromagnetic", "kind_of_order_is_decided_in_this_method": false, "net_moment_μB_per_formula_unit": 11.21, "magnetisation_T": 0.95, "site_moments_μB": {"Ta": -0.06, "Mn": 3.67, "Ni1": 0.03, "Ni2": 0.79, "Ni3": 0.7, "Ni4": 0.32}, "spin_polarisation_at_fermi_level_percent": -25, "with_spin_orbit": {"sizes_of_spin_moments_μB": {"Mn": 3.66, "Ni": {"from": 0.01, "to": 0.8}}, "net_spin_moment_μB_per_formula_unit": 11.12}, "without_it_on_the_same_k_points": {"sizes_of_spin_moments_μB": {"Mn": 3.66, "Ni": {"from": 0.01, "to": 0.8}}, "net_spin_moment_μB_per_formula_unit": 11.13}, "list_of_orders": [{"order": "parallel spins", "energy_meV_per_magnetic_atom": 0}, {"order": "spins opposed in none of the Mn–Mn pairs at 3.46 Å, none at 3.59 Å and all at 7.27 Å", "energy_meV_per_magnetic_atom": 1.5}, {"order": "spins opposed in none of the Mn–Mn pairs at 3.46 Å, 1/4 at 3.59 Å and none at 7.27 Å", "energy_meV_per_magnetic_atom": 54}, {"order": "spins opposed in all of the Mn–Mn pairs at 3.46 Å, none at 3.59 Å and none at 7.27 Å", "energy_meV_per_magnetic_atom": 66}]}, "ground_state": {"method": "r²SCAN", "program": "dft", "energy_above_hull_meV_per_atom": 11}, "notes_on_the_results": {"notes": ["By their coarse meshes of k-points, the list's energies can be several meV off.", "The polarisation is averaged over about 0.1 eV, and is negative since it favours the minority spin.", "The magnetic order is undecided, since the lowest states are too close to rank with confidence. One of them has opposed spins and no net moment, and the values are for another.", "This is the lowest state found from 14 collinear starts. The list's distances and energies, per magnetic atom, are from rougher runs with fewer k-points, on the structure relaxed from parallel spins. With the full k-points, and relaxed only where that promised a gain, the best other state lies 1.3 meV per magnetic atom higher. The list leaves out further states, from +68 up. The atoms that count as magnetic here are all of the Mn and 4/9 of the Ni."]}}